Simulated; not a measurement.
{"material": "Na(110) on YF₃(010) (β-YF₃ structure)", "family": "metal films on oxides and halides", "design": {"metal": "Na(110)", "substrate": "YF3(010)"}, "interface": "Na(110) on YF₃(010) (β-YF₃ structure)", "metal_structure": "bcc", "model": "A clean film on a clean face, at 0 K. It is strained to a common cell with at least six of its atoms to a layer, and never to a smaller one or a multiple of that, even where the two lattices match, so it usually meets the face at many different sites. The work of adhesion is the work to part them, or twice the metal's surface energy if that is less. The contact angle follows from it by the Young–Dupré equation.", "method": "r²SCAN+rVV10 with PAW at 450 eV, in the DFT code. The learned potential PET-MAD searched for the face's reconstruction and the film's placing, and DFT relaxed the lowest that it found, with the ceramic's lower half held and the film's outer layers rigid. There is no dipole correction. Each material's crystal and surface energy, and an insulator's band edges, were calculated once beforehand, and aren't among this design's timed runs.", "check_against_measurements": {"summary": "The work of adhesion was compared with published wetting, mostly read at second hand (Harding 1970, Ogino 1973, Li 1992, Gladkikh 2015, and others). Nearly all is of liquid drops, whose works were divided by 0.78, the median ratio of the liquids' measured tensions to the calculated surface energies. On 46 pairs, changes were 0.73 J/m² off, against 0.84 for predicting none, but changes of substrate alone were no better than predicting none, and Fe, Co and Ni on silica came out about 1 J/m² too low. So the least change is supported only for a change of metal. A single contact angle, fitted to all pairs, does better, at 0.60. Pairs that reacted in the laboratory were left out, though some are allowed here, such as Ti on MgO. The angle was not scored, and the height and the barrier are unchecked. Three pairs that were found later, on Y₂O₃ and BaTiO₃, were missed by 0.4 to 0.6 J/m², and leave those figures nearly as they are. Only 16 of the listed crystals were compared, so the rest are unchecked, as are films of Sb, Bi and compounds.", "properties": {"work of adhesion": {"bar": "missed, with an error in a change of 0.73 J/m² where at most 0.45 was allowed, and 73% of signs right where 80% were needed", "least_change_taken_as_resolved": "0.8 J/m²"}}, "failed": {"a work of adhesion's change between two substrates": "an error in a change of 0.68 J/m², against a bar of 0.45 and 0.60 for predicting no change"}}, "known_limit": "The work to part is the strained film's, while the metal's surface energy is the unstrained one. The contact angle, the cap on the work of adhesion and any interface energy therefore mix the two, and may be biased where the strain changes the film's area by over 5%, as it does in this cell. The size of that bias wasn't calculated.", "caution": "Some of these results are doubtful; see the notes after them.", "work_of_adhesion_J_per_m2": 0.34, "work_to_part_J_per_m2": 0.34, "work_to_part_before_sides_relax_J_per_m2": 0.38, "work_to_part_by_PET_MAD_J_per_m2": 0.56, "given_back_as_sides_relax_J_per_m2": {"film": 0.02, "ceramic": 0.02}, "contact_angle_degrees": 72, "metal_surface_energy_J_per_m2": 0.26, "ceramic_surface_energy_mean_of_both_faces_J_per_m2": 0.81, "first_layer_above_highest_ceramic_atom_angstrom": 2.23, "first_layer_to_nearest_ceramic_atom": {"Na–F": {"least_angstrom": 2.28, "mean_angstrom": 2.31, "film_atoms": 6, "film_atoms_near_the_least": 6, "near_means_within_angstrom": 0.35}, "Na–Y": {"least_angstrom": 4.01, "mean_angstrom": 4.04, "film_atoms": 6, "film_atoms_near_the_least": 6, "near_means_within_angstrom": 0.35}}, "in_the_top_angstrom_of_a_cell_of_the_bare_face": "2 F", "area_angstrom2": 83.0, "film_principal_strains": [0.0692, 0.0327], "angle_as_laid_between_film_shortest_in_plane_bond_and_face_shortest_repeat_degrees": 16.3, "k_mesh": [3, 3, 1], "electron_barrier_with_HSE06_edges_eV": 2.16, "ceramic_HSE06_gap_on_its_mesh_eV": 10.32, "barrier_range_over_the_middle_atoms_eV": 0.05, "barrier_definition": "The bulk's HSE06 conduction edge, lined up on the electrostatic potential at the slab's middle atoms, less the slab's r²SCAN+rVV10 Fermi level. The range is the span of those atoms' line-ups. That span is between single sites of a thin, relaxed slab, and isn't the mean's error. In 173 test designs the innermost atoms alone moved the mean by at most about 0.25 eV.", "bulk_HSE06_and_r2SCAN_edges_seconds_on_16_CPUs": 31, "crystals": ["YF₃ is indexed in Pnma, with a = 6.364 Å, b = 6.838 Å, c = 4.347 Å, as DFT relaxed it. It started from the Crystallography Open Database's entry 4124705, which PET-MAD relaxed first."], "structure_relaxed_by_PET_MAD": {"cell_angstrom": [[4.347, 6.364, 0.0], [-8.694, 6.364, 0.0], [0.0, 0.0, 34.828]], "elements": ["F", "F", "F", "F", "F", "F", "Y", "Y", "Y", "Y", "Y", "Y", "F", "F", "F", "F", "F", "F", "F", "F", "F", "F", "F", "F", "F", "F", "F", "F", "F", "F", "Y", "Y", "Y", "Y", "Y", "Y", "F", "F", "F", "F", "F", "F", "F", "F", "F", "F", "F", "F", "F", "F", "F", "F", "F", "F", "Y", "Y", "Y", "Y", "Y", "Y", "F", "F", "F", "F", "F", "F", "F", "F", "F", "F", "F", "F", "F", "F", "F", "F", "F", "F", "Y", "Y", "Y", "Y", "Y", "Y", "F", "F", "F", "F", "F", "F", "F", "F", "F", "F", "F", "F", "Na", "Na", "Na", "Na", "Na", "Na", "Na", "Na", "Na", "Na", "Na", "Na", "Na", "Na", "Na", "Na", "Na", "Na", "Na", "Na", "Na", "Na", "Na", "Na"], "positions_angstrom": [[-0.607, 7.376, 5.5], [-4.954, 7.376, 5.5], [-0.607, 1.011, 5.5], [-1.57, 10.558, 5.5], [2.777, 4.194, 5.5], [-1.57, 4.194, 5.5], [-4.697, 5.563, 6.757], [-4.697, 11.927, 6.757], [-0.35, 5.563, 6.757], [-1.827, 8.745, 6.757], [-6.174, 8.745, 6.757], [-1.827, 2.38, 6.757], [-3.895, 9.683, 6.714], [0.452, 3.318, 6.714], [-3.895, 3.318, 6.714], [-2.629, 6.5, 6.714], [-6.976, 6.5, 6.714], [1.718, 6.5, 6.714], [-1.617, 10.6, 8.074], [2.73, 4.236, 8.074], [-1.617, 4.236, 8.074], [-0.559, 7.418, 8.074], [-4.906, 7.418, 8.074], [-0.559, 1.054, 8.074], [-2.703, 8.503, 8.891], [-7.05, 8.503, 8.891], [-2.703, 2.139, 8.891], [-3.82, 11.685, 8.892], [0.527, 5.321, 8.892], [-3.82, 5.321, 8.892], [-4.066, 7.196, 10.19], [0.281, 0.831, 10.19], [0.281, 7.196, 10.19], [-2.457, 10.378, 10.19], [1.89, 4.013, 10.19], [-2.456, 4.013, 10.19], [-0.378, 9.407, 10.198], [-4.725, 9.407, 10.198], [-0.378, 3.042, 10.198], [-6.144, 6.225, 10.198], [2.55, 6.225, 10.198], [-1.797, 6.225, 10.198], [-3.833, 11.672, 11.468], [0.514, 5.308, 11.468], [-3.833, 5.308, 11.468], [-2.687, 8.49, 11.468], [-7.034, 8.49, 11.468], [-2.687, 2.126, 11.468], [-0.498, 7.404, 12.408], [-4.841, 7.402, 12.409], [-0.496, 1.042, 12.408], [-1.675, 10.582, 12.409], [2.671, 4.22, 12.407], [-1.675, 4.223, 12.409], [-4.605, 5.488, 13.608], [-4.606, 11.858, 13.606], [-0.254, 5.496, 13.61], [-1.917, 8.673, 13.61], [-6.263, 8.673, 13.607], [-1.913, 2.314, 13.609], [-3.98, 9.647, 13.691], [0.371, 3.286, 13.686], [-3.974, 3.286, 13.689], [-2.539, 6.464, 13.696], [-6.89, 6.463, 13.684], [1.808, 6.469, 13.687], [-1.653, 10.549, 14.985], [2.691, 4.197, 14.979], [-1.64, 4.198, 14.983], [-0.511, 7.387, 14.984], [-4.876, 7.365, 14.979], [-0.524, 1.014, 14.983], [-2.707, 8.447, 15.834], [-7.048, 8.458, 15.832], [-2.694, 2.114, 15.85], [-3.821, 11.642, 15.831], [0.531, 5.29, 15.839], [-3.819, 5.266, 15.844], [-4.043, 7.145, 17.052], [0.326, 0.785, 17.057], [0.333, 7.172, 17.065], [-2.515, 10.32, 17.056], [1.851, 3.976, 17.056], [-2.466, 3.994, 17.065], [-0.449, 9.384, 17.245], [-4.783, 9.391, 17.191], [-0.417, 3.026, 17.217], [-6.09, 6.184, 17.216], [2.605, 6.222, 17.221], [-1.731, 6.222, 17.209], [-3.761, 11.678, 18.452], [0.596, 5.337, 18.448], [-3.715, 5.338, 18.481], [-2.822, 8.484, 18.464], [-7.099, 8.498, 18.447], [-2.757, 2.197, 18.485], [-2.473, 7.812, 20.561], [-0.168, 10.991, 20.473], [-4.271, 11.265, 20.6], [-8.335, 11.671, 20.658], [-6.577, 8.118, 20.6], [-6.187, 14.857, 20.572], [-2.256, 4.894, 23.363], [-0.068, 8.089, 23.348], [-3.838, 9.006, 23.537], [-7.413, 9.971, 23.575], [-1.641, 12.166, 23.511], [-5.239, 13.158, 23.544], [-3.037, 6.864, 26.352], [-0.864, 10.047, 26.352], [-4.486, 11.108, 26.352], [-8.108, 12.168, 26.352], [-6.659, 7.925, 26.352], [-5.935, 15.35, 26.352], [-2.312, 4.743, 29.328], [-0.139, 7.925, 29.328], [-3.762, 8.986, 29.328], [-7.384, 10.047, 29.328], [-1.588, 12.168, 29.328], [-5.21, 13.229, 29.328]]}, "structure_relaxed_by_DFT": {"cell_angstrom": [[4.347, 6.364, 0.0], [-8.694, 6.364, 0.0], [0.0, 0.0, 34.828]], "elements": ["F", "F", "F", "F", "F", "F", "Y", "Y", "Y", "Y", "Y", "Y", "F", "F", "F", "F", "F", "F", "F", "F", "F", "F", "F", "F", "F", "F", "F", "F", "F", "F", "Y", "Y", "Y", "Y", "Y", "Y", "F", "F", "F", "F", "F", "F", "F", "F", "F", "F", "F", "F", "F", "F", "F", "F", "F", "F", "Y", "Y", "Y", "Y", "Y", "Y", "F", "F", "F", "F", "F", "F", "F", "F", "F", "F", "F", "F", "F", "F", "F", "F", "F", "F", "Y", "Y", "Y", "Y", "Y", "Y", "F", "F", "F", "F", "F", "F", "F", "F", "F", "F", "F", "F", "Na", "Na", "Na", "Na", "Na", "Na", "Na", "Na", "Na", "Na", "Na", "Na", "Na", "Na", "Na", "Na", "Na", "Na", "Na", "Na", "Na", "Na", "Na", "Na"], "positions_angstrom": [[-0.607, 7.376, 5.5], [-4.954, 7.376, 5.5], [-0.607, 1.011, 5.5], [-1.57, 10.558, 5.5], [2.777, 4.194, 5.5], [-1.57, 4.194, 5.5], [-4.697, 5.563, 6.757], [-4.697, 11.927, 6.757], [-0.35, 5.563, 6.757], [-1.827, 8.745, 6.757], [-6.174, 8.745, 6.757], [-1.827, 2.38, 6.757], [-3.895, 9.683, 6.714], [0.452, 3.318, 6.714], [-3.895, 3.318, 6.714], [-2.629, 6.5, 6.714], [-6.976, 6.5, 6.714], [1.718, 6.5, 6.714], [-1.617, 10.6, 8.074], [2.73, 4.236, 8.074], [-1.617, 4.236, 8.074], [-0.559, 7.418, 8.074], [-4.906, 7.418, 8.074], [-0.559, 1.054, 8.074], [-2.703, 8.503, 8.891], [-7.05, 8.503, 8.891], [-2.703, 2.139, 8.891], [-3.82, 11.685, 8.892], [0.527, 5.321, 8.892], [-3.82, 5.321, 8.892], [-4.066, 7.196, 10.19], [0.281, 0.831, 10.19], [0.281, 7.196, 10.19], [-2.457, 10.378, 10.19], [1.89, 4.013, 10.19], [-2.456, 4.013, 10.19], [-0.378, 9.407, 10.198], [-4.725, 9.407, 10.198], [-0.378, 3.042, 10.198], [-6.144, 6.225, 10.198], [2.55, 6.225, 10.198], [-1.797, 6.225, 10.198], [-3.833, 11.672, 11.468], [0.514, 5.308, 11.468], [-3.833, 5.308, 11.468], [-2.687, 8.49, 11.468], [-7.034, 8.49, 11.468], [-2.687, 2.126, 11.468], [-0.508, 7.421, 12.334], [-4.857, 7.42, 12.333], [-0.508, 1.056, 12.333], [-1.663, 10.602, 12.334], [2.684, 4.238, 12.334], [-1.66, 4.24, 12.332], [-4.625, 5.529, 13.608], [-4.625, 11.894, 13.612], [-0.274, 5.533, 13.612], [-1.892, 8.712, 13.611], [-6.24, 8.713, 13.61], [-1.889, 2.35, 13.607], [-3.97, 9.682, 13.605], [0.378, 3.32, 13.604], [-3.966, 3.32, 13.602], [-2.546, 6.502, 13.604], [-6.895, 6.5, 13.603], [1.802, 6.503, 13.605], [-1.646, 10.588, 14.903], [2.696, 4.227, 14.902], [-1.643, 4.231, 14.896], [-0.515, 7.413, 14.903], [-4.869, 7.405, 14.898], [-0.517, 1.047, 14.901], [-2.713, 8.48, 15.735], [-7.052, 8.482, 15.74], [-2.704, 2.13, 15.738], [-3.805, 11.664, 15.736], [0.543, 5.308, 15.743], [-3.8, 5.303, 15.734], [-4.037, 7.166, 17.031], [0.324, 0.8, 17.04], [0.333, 7.18, 17.042], [-2.49, 10.342, 17.04], [1.86, 3.987, 17.043], [-2.468, 4.0, 17.029], [-0.415, 9.396, 17.06], [-4.764, 9.398, 17.05], [-0.397, 3.048, 17.051], [-6.104, 6.211, 17.052], [2.596, 6.229, 17.047], [-1.738, 6.221, 17.054], [-3.796, 11.678, 18.303], [0.582, 5.342, 18.316], [-3.778, 5.326, 18.298], [-2.739, 8.489, 18.3], [-7.071, 8.499, 18.31], [-2.692, 2.185, 18.311], [-2.269, 8.144, 20.506], [-0.039, 11.341, 20.484], [-4.247, 11.383, 20.557], [-8.405, 11.677, 20.591], [-6.604, 8.218, 20.569], [-6.386, 14.858, 20.545], [-2.229, 4.922, 23.366], [-0.116, 8.122, 23.372], [-3.955, 8.924, 23.456], [-7.432, 10.032, 23.526], [-1.73, 12.098, 23.439], [-5.268, 13.221, 23.458], [-3.052, 6.896, 26.243], [-0.878, 10.078, 26.243], [-4.501, 11.139, 26.243], [-8.123, 12.2, 26.243], [-6.674, 7.957, 26.243], [-5.95, 15.382, 26.243], [-2.327, 4.774, 29.219], [-0.154, 7.957, 29.219], [-3.776, 9.017, 29.219], [-7.399, 10.078, 29.219], [-1.603, 12.2, 29.219], [-5.225, 13.26, 29.219]]}, "notes_on_the_results": {"warnings": ["The first layer's atoms have moved sideways against one another by 0.9 Å in rms, so that layer has turned or rearranged under the rest of the film, and the results are for that structure. In PET-MAD this placing takes 0.56 J/m² to part, against a median of 0.56 for all 16."]}, "run_times": ["search of a film's placings with PET-MAD (120 atoms): 97 s on 16 vCPUs (AMD EPYC).", "r²SCAN+rVV10 relaxation of a slab, 5 runs (24 to 120 atoms): 28 to 428 s each on 16 vCPUs (AMD EPYC).", "r²SCAN+rVV10 levels of a slab (120 atoms): 74 s on 16 vCPUs (AMD EPYC)."]}